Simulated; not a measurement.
{"formula": "IrI4", "space_group": "C2/m", "property": "refractive index and optical absorption", "method": {"name": "r²SCAN+rVV10 by independent particles, moved to HSE06's gap, without excitons, local fields, phonons or spin–orbit coupling", "program": "dft", "known_error": "In our tests on 54 crystals with direct gaps over 1.2 eV, it missed the refractive index measured below the gap by 3% on average, while Abbe numbers were about a quarter too high, and absorption near the edge was often only half the measured."}, "notes": ["Local fields would lower the index and the absorption most for light polarised perpendicular to its layers. In our tests on four layered semiconductors, that index less the one within the layers was 0.2 to 0.6 too high, so a large birefringence may be half the real one, and a small one many times too small or of the wrong sign. If p, d or f levels of Ir and I form a band edge, spin–orbit coupling mixes them, which can brighten a weak or forbidden transition, though not one that parity forbids, and can shrink the spread between polarisations.", "The onsets share the error of HSE06's gap. In our tests on nine compounds of Pd, Pt or Ir without moments, none an oxide, fluoride or chloride, HSE06 missed the measured gap by 0.3 eV on average, either way.", "Coordinates of k are in the reciprocal axes of the conventional cell.", "The remaining notes are on the crystal's structure and ground state.", "In our tests on compounds of Rh, Ir, Pd, Pt or Au with oxygen or a halogen, the gap in r²SCAN+rVV10 was typically 30 to 50% narrower than HSE06's, which may itself be too wide.", "With spin–orbit coupling a gap in r²SCAN+rVV10 is usually too narrow, so it needn't be nearer the real one than the gap without."], "caution": "Some of these results are doubtful; see the notes after them.", "structure": {"cell": {"a": 6.776, "b": 11.913, "c": 11.243, "beta": 105.22}, "sites": [["Ir", "4g", 0, 0.1658, 0], ["I", "4i", 0.0802, 0, 0.3983], ["I", "4i", 0.2196, 0, 0.1325], ["I", "8j", 0.2375, 0.3197, 0.1401]], "relaxed_in": "r²SCAN+rVV10", "starting_structure": "a calculated one from the Alexandria database"}, "values": {"refractive_index_at_long_wavelengths": 2.46, "electronic_permittivity": 6.06, "refractive_index_at_589_nm": 2.86, "refractive_index_at_589_nm_by_polarisation": {"at 29° from a": 2.63, "along b": 2.65, "at 14° from c": 3.26}, "birefringence_at_long_wavelengths": 0.377, "birefringence_at_589_nm": 0.628, "abbe_number": null, "onset_of_direct_absorption_at_1_per_μm_eV": 2.38, "onset_above_band_gap_eV": 0.22, "onset_of_direct_absorption_at_10_per_μm_eV": 2.61, "direct_absorption_at_589_nm_per_μm": 0, "efficiency_of_an_ideal_solar_cell_0.5_μm_thick_by_direct_absorption_percent": 13.1}, "ground_state": {"method": "r²SCAN+rVV10", "program": "dft", "energy_above_hull_meV_per_atom": 55, "magnetic_order": "none"}, "notes_on_the_results": {"notes": ["Every transition is moved up by 0.74 eV, which makes the least direct gap 2.36 eV, as in HSE06. The band gap in HSE06 is 2.16 eV, and without phonons nothing is absorbed between the two.", "The transition across r²SCAN+rVV10's least direct gap, at a point near k = (0, 0.85, 0.5), is weak: its Kane energy 2|p|²/m is 0.11 eV, as a mean over polarisations. The first transition at that point whose mean Kane energy is 1 eV or more lies 1.38 eV higher.", "Some polarisation reaches 1 per μm at 2.36 eV, and at 2.48 eV all of them do, a spread of 0.12 eV. The first polarisation lies along c and the last along b, 90° apart.", "Up to 9 eV, the mean ε₂, smoothed by 0.1 eV, has peaks of 10 at 3.2 eV, 6.4 at 4.3 eV and 5.0 at 7.1 eV.", "The mean index rises by 0.6509 from 656 to 486 nm, for an Abbe number of 2.9, which doesn't count, since the crystal absorbs at or near those wavelengths.", "Sunlight (AM1.5G) offers 11.4 mA/cm² above the band gap of 2.16 eV, of which a film 500 nm thick on a mirror, with no reflection at its front, absorbs 7.7 by direct transitions. With only the radiative loss of a perfect absorber with that gap, a film's efficiency would be 13.1%.", "Spin–orbit coupling, which is left out, narrows the least direct gap by 0.12 eV, and may move the onsets by as much."]}, "run_times": {"this_property": ["HSE06 single point with band energies (10 atoms, 45 k-points, bands at 8 k-points): 19 s on 32 vCPUs (AMD EPYC).", "r²SCAN+rVV10 single point with independent-particle optics (10 atoms, 45 k-points, 168 bands, k·p interpolation between the k-points): 2.1 min on 4 vCPUs (Intel Xeon).", "r²SCAN+rVV10 single point with independent-particle optics (10 atoms, 45 k-points, 1 k-point for the optics, 34 empty bands): 62 s on 4 vCPUs (Intel Xeon).", "Together these used 23 vCPU-minutes."]}}